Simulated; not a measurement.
{"formula": "Cd2ZnSe3", "space_group": "Imm2", "property": "self-trapping of a carrier as a small polaron", "of": {"carrier": "hole"}, "method": {"name": "r²SCAN+rVV10 supercell at one k-point, searched from several distortions in PBEsol, with the carrier's self-interaction avoided by taking its energy from an orbital of the distorted, neutral cell and its forces from a run with a twentieth of it, and corrected for the cell's size", "program": "VASP 6.6.1, with our DFT code for the permittivities, and pydefect 0.10.1 for the correction", "known_error": "In 34 cases in oxides and halides, of which only three were free holes, it agreed with measurement on whether a carrier traps itself."}, "notes": ["A starting distortion around a single atom was calculated for Se, and for no other element.", "The remaining notes are on the crystal's structure and ground state.", "The gap in r²SCAN+rVV10 is typically 20 to 30% too narrow, by our tests."], "values": {"trapping_energy_eV": 0.0}, "structure": {"cell": {"a": 4.179, "b": 12.61, "c": 5.976}, "sites": [["Cd", "4d", 0, 0.3367, 0], ["Zn", "2a", 0, 0, 0.0014], ["Se", "2b", 0, 0.5, 0.7237], ["Se", "4d", 0, 0.1586, 0.7676]], "relaxed_in": "r²SCAN+rVV10", "starting_structure": "a calculated one from the Alexandria database"}, "ground_state": {"method": "r²SCAN+rVV10", "program": "our DFT code", "energy_above_hull_meV_per_atom": 8, "magnetic_order": "none"}, "notes_on_the_results": {"notes": ["The supercell has 48 atoms, and its images lie 10.3 Å apart. In that cell, at one mean-value k-point, away from Γ, VASP relaxed four starting distortions with PBEsol, in which none bound the hole, and then the likeliest that hadn't stayed localised with r²SCAN+rVV10. In r²SCAN+rVV10, at that k-point, the undistorted cell's highest filled orbital is 79% on Se, 15% on Cd and 7% on Zn, counting only what lies within spheres about the atoms.", "No self-trapped hole was found. Held on a single Se (one with 2 Cd and 2 Zn neighbours), it costs 0.57 eV more than a free hole at the valence-band top, and is on the verge of spreading out. So the trapping energy is given as 0. A large polaron, wider than the cell, isn't ruled out."]}, "run_times": {"this_property": ["Our DFT code, r²SCAN single point, 2 runs (6 atoms): 7 s (64 k-points) and 7 s (243 k-points) on 4 vCPUs.", "Our DFT code, r²SCAN single point with band energies (6 atoms, 64 k-points, bands at 78 k-points): 6 s on 16 vCPUs (AMD EPYC).", "Our DFT code, r²SCAN single point with band energies (6 atoms, 64 k-points, bands at 4 k-points): 8 s on 4 vCPUs (Intel Xeon 6975P-C).", "Our DFT code, r²SCAN DFPT Γ-point phonons, permittivity and Born charges with their ground state (6 atoms, 144 k-points, 576-point k-mesh for the density and further k-points of its own for the field's response): 87 s on 16 vCPUs (AMD EPYC).", "pydefect, finite-size charge corrections, 3 runs: 4 to 5 s each on 4 vCPUs (AMD EPYC), summing to 14 s."]}}